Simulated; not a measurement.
{"formula": "YSeF", "space_group": "P2_1/m", "property": "point defect", "of": {"defect": "S on F's site", "site": ["F", "2e", 1.0189, 0.25, 0.5501]}, "method": {"name": "HSE06 supercell at one k-point, with the atoms held where r²SCAN left them after a search in PBEsol, and corrected for its size", "program": "VASP 6.6.1, with our DFT code for the band gap and the permittivities, and pydefect 0.10.1 for the correction", "known_error": "Only two deep acceptors' levels were checked, which were 0.06 and 0.13 eV deeper than measured; it binds localised holes less deeply than our study in r²SCAN, by up to 2 eV in the widest gaps."}, "notes": ["Only the nearest neighbours are listed, so longer bonds may be left out.", "The remaining notes are on the crystal's structure and ground state.", "The gap in r²SCAN is typically 20 to 30% too narrow, by our tests."], "caution": "Some of these results are doubtful; see the notes after them.", "structure": {"cell": {"a": 9.982, "b": 4.086, "c": 13.033, "beta": 104.73}, "sites": [["Y", "2e", 0.0389, 0.25, 0.3799], ["Y", "2e", 0.377, 0.25, 0.8864], ["Y", "2e", 0.5443, 0.25, 0.3726], ["Y", "2e", 0.8831, 0.25, 0.8609], ["Se", "2e", 0.1602, 0.25, 0.9885], ["Se", "2e", 0.3289, 0.25, 0.4819], ["Se", "2e", 0.5868, 0.25, 0.7708], ["Se", "2e", 0.7579, 0.25, 0.2642], ["F", "2e", 0.0859, 0.25, 0.2062], ["F", "2e", 0.5503, 0.25, 0.0444], ["F", "2e", 0.9128, 0.25, 0.6935], ["F", "2e", 1.0189, 0.25, 0.5501]], "relaxed_in": "r²SCAN", "starting_structure": "a calculated one from the Materials Project"}, "values": {"host_band_gap_eV": 3.05, "stable_charges": null, "transition_levels": [{"charges": "+1/-1", "above_valence_band_eV": null, "below_conduction_band_eV": null}]}, "ground_state": {"method": "r²SCAN", "program": "our DFT code", "energy_above_hull_meV_per_atom": 12, "magnetic_order": "none"}, "notes_on_the_results": {"notes": ["Charges from +1 to −1 were calculated, in a supercell of 72 atoms whose images lie 10.0 Å apart. There, at one mean-value k-point, away from Γ, VASP relaxed twelve defect structures with PBEsol, and then, with r²SCAN, the best at each charge that the defect held. A relaxation stops, often at its first step in the second functional, once it is predicted to gain under 4 meV more in the first or 8 meV in the second, and that gain is counted. One that runs out of steps may have up to 50 meV left. The size correction (after Kumagai and Oba) uses a static permittivity of 12.8 to 13.7 by axis. Of three sites it is on the one that is lowest at a charge of −1, by 0.00 and 0.02 eV in PBEsol. Its other charges were started only there, and on another site its levels may differ. Of the four sites that F has, only three were calculated.", "VASP then ran HSE06 on four of the defect's structures and on the perfect cell, with the atoms held. Those are the states that were stable in r²SCAN or might become so, and the hybrid hasn't tested any other charge. The valence-band top is the perfect cell's highest level, moved by r²SCAN's step from its k-point to the true top, and the gap of 3.1 eV is HSE06's by our DFT code.", "As the Fermi level rises through the gap, the defect's charge seems to go from +1 to −1. (+1/−1) isn't settled: at a charge of 0, the study in r²SCAN, with self-interaction taken out, traps its hole, and the hybrid binds it less than that study does, and by under 0.6 eV if at all, on a structure from that study. Whatever that state's energy, the charges +1 and −1 cross 0.58 eV above the valence-band top and 2.48 eV below the conduction-band bottom, so the acceptor level is at least that deep. The charge of +1 may not be stable at all, since the state at a charge of 0 may lie lower.", "Counting from the valence-band top, the study from r²SCAN's energies, in the same gap, has (+1/0) unsettled at 0.08 eV; (0/−1) at 0.86 eV. That study's energy at a charge of 0 isn't plain r²SCAN's, whose self-interaction tends to spread a carrier. The trapped hole's energy is taken from its orbital, as calculated in the same structure without that carrier.", "At a charge of −1, it has 4 Y at 2.61 to 2.74 Å and 3 F at 2.82 to 2.85 Å, where F had 3 Y at 2.28 to 2.37 Å and 3 F at 2.37 to 2.40 Å, and lies 1.4 Å off the site, and 2 F atoms have moved 0.9 Å off their sites. At a charge of +1, it has 1 Se at 2.20 Å and 1 Y at 2.62 Å, where F had 3 Y at 2.28 to 2.37 Å and 3 F at 2.37 to 2.40 Å (of which 2 Y are now 2.88 Å away and 3 F are now 2.72 to 2.88 Å away), and lies 1.0 Å off the site.", "With self-interaction taken out, the study in r²SCAN traps a hole 0.86 eV from the valence-band top, at a charge of 0. Methods can differ by half an eV or more on such a carrier, even on one structure.", "These further numbers aren't settled. A state at a charge of 0 isn't counted, since a carrier is bound less than in r²SCAN with its self-interaction taken out. If it is counted, then by HSE06's own states, at +1, 0 and −1, the metastable (0/−1) lies 0.55 eV above the valence-band top.", "HSE06 often makes so wide a gap too narrow, by a few tenths of an eV or, in the widest, by over 2 eV, so levels may lie further from one edge or both than is given, and one just inside the true gap may be missed."]}, "run_times": {"this_property": ["Our DFT code, r²SCAN single point (24 atoms, 18 k-points): 19 s on 4 vCPUs (AMD EPYC).", "Our DFT code, HSE06 single point with band energies (24 atoms, 18 k-points, bands at 2 k-points): 4.5 min on 16 vCPUs (AMD EPYC).", "Our DFT code, r²SCAN single point with band energies (24 atoms, 36 k-points, bands at 4 k-points): 11 s on 16 vCPUs (AMD EPYC).", "Our DFT code, r²SCAN DFPT Γ-point phonons, permittivity and Born charges with their ground state (24 atoms, 36 k-points, further k-points of its own for the field's response): 3.0 min on 16 vCPUs (AMD EPYC).", "pydefect, finite-size charge corrections, 15 runs: 2 to 3 s each on 4 vCPUs, summing to 33 s.", "Its runs, timed or not, include those on the perfect crystal, and the semilocal search for the defect's structures."]}}